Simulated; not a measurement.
{"formula": "Nd2MgIrO6", "space_group": "P2_1/c", "property": "Mössbauer parameters", "of": {"nucleus": "193Ir"}, "method": {"name": "r²SCAN", "program": "our DFT code", "known_error": "These runs use our DFT code's usual PAW data, as the ground state did."}, "notes": ["The hyperfine field rests on the calculated magnetic order, leaves out its orbital and dipolar parts, which can be as large, and isn't given as a value. It has hardly been tested at this nucleus, and may be several times off.", "Spin–orbit coupling is left out, which can move the gradients at and beside Ir. In our tests it moved some heavy elements' by next to nothing, and Bi's in Bi₂Se₃ by over half.", "The gradients are those of the magnetic state, whose order, uneven filling of the orbitals or slight distortion can give a site a gradient or an asymmetry that the structure's symmetry forbids.", "The gradient at Ir depends on how its open d shell is filled, which spin–orbit coupling, left out here, can change. In our tests on four salts of Fe with nearly degenerate d orbitals, the splittings were mostly 1.6 to 3 times too large.", "The remaining notes are on the crystal's structure and ground state.", "Nd is calculated as trivalent, with its 4f electrons held in the core, so their moment and levels are left out. Its PAW file is pslibrary's, regenerated with an added f projector that was set by agreement with VASP.", "The ground state's values with spin–orbit coupling are our DFT code's without it, plus the changes that VASP finds in r²SCAN, since our DFT code can't add it with our PAW files that hold 4f electrons in the core.", "The magnetic orders were compared without spin–orbit coupling, which is strong on Ir, and can change which is lowest.", "r²SCAN can choose the wrong magnetic order, or give one to a crystal that really has none."], "caution": "The crystal's structure or ground state is in some doubt; see the notes after the results.", "structure": {"cell": {"a": 5.465, "b": 5.721, "c": 9.516, "beta": 125.29}, "sites": [["Nd", "4e", 0.2665, 0.0611, 0.7483], ["Mg", "2a", 0, 0, 0], ["Ir", "2d", 0.5, 0, 0.5], ["O", "4e", 0.1592, 0.0251, 0.2527], ["O", "4e", 0.2504, 0.7052, 0.0511], ["O", "4e", 0.3548, 0.2088, 0.0485]], "relaxed_in": "r²SCAN", "starting_structure": "a calculated one from the Materials Project"}, "values": {"sites": {"Ir": {"isomer_shift_mm_per_s": -1.04, "quadrupole_splitting_mm_per_s": -4.51, "Vzz_1e21_V_per_m2": -29.1, "asymmetry": 0.18, "Vzz_axis": "towards a neighbouring O", "contact_hyperfine_field_T": null}}}, "ground_state": {"method": "r²SCAN", "program": "our DFT code", "energy_above_hull_meV_per_atom": 0, "magnetic_order_without_4f_moments": "antiferromagnetic", "kind_of_order_is_decided_in_this_method": false}, "notes_on_the_results": {"notes": ["The parameters are for atoms at rest. Velocities are for the γ ray of 73 keV. The splitting has the sign of eQVzz, for the ground level's tabulated quadrupole moment Q of +751 mb (Stone, IAEA, INDC(NDS)-0833, 2021).", "At Ir the calculation gives a contact hyperfine field of size 32.4 T.", "By Löwdin's projections in our DFT code, Ir's d orbitals hold 7.04 electrons, and dxy + dx²−y² − (dxz + dyz)/2 − dz² is −0.52, with z along the axis of Vzz. These counts move charge from anions to cations, so they compare only between sites with like neighbours, and to about 0.03 electron. A positive imbalance makes Vzz more positive, but uneven p orbitals, which aren't counted, often outweigh it.", "The isomer shift is against Ir metal, from the density at the nucleus by a straight line that is fitted to the measured shifts of 7 sites. So few sites make the known error itself unsure, and five of them are complex ions, which we calculated in salts of our own choice. Any hyperfine field from the 4f moments of Nd is left out.", "The remaining notes are on the crystal's structure and ground state.", "The magnetic order is undecided, since the lowest states are too close to rank with confidence.", "The gap depends on the order: in r²SCAN and on the same k-points, another state, with a net moment of 1.0 μB per formula unit, has a gap that is 0.16 eV narrower.", "The ground state's band edges weren't searched for again with spin–orbit coupling, so its gap with that may be too wide.", "Without a U, the gap in r²SCAN of a compound with moments on an open d shell can be several times too narrow.", "Spin–orbit coupling takes the ground state's largest spin moment from 0.45 to 0.27 μB, as VASP has it in r²SCAN."]}, "run_times": {"this_property": ["Our DFT code, r²SCAN single point with electric field gradients (40 atoms, 80 k-points, spin-polarised): 3.7 min on 16 vCPUs (Intel Xeon).", "Our DFT code, r²SCAN single point (40 atoms, 80 k-points, spin-polarised): 87 s on 16 vCPUs (AMD EPYC).", "Together these used 83 vCPU-minutes."]}}